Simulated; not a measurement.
{"formula": "Rh2(SeO3)3", "space_group": "P6_3/m", "property": "relaxed structure and formation energy", "method": {"name": "r²SCAN", "program": "dft", "known_error": "On oxides and halides in our tests, it missed measured formation enthalpies by 0.07 eV per atom and volumes by 1% on average. Its competing phases and elements may have used any of our builds. Put on one zero, their energies agreed within 0.13 meV per atom in nine of ten, but about one magnetic run in fifty ended in another state."}, "notes": ["A learned potential took the relaxation's first steps, and DFT finished it. No distortion of lower symmetry was looked for, except any that an order of spins or orbitals brings, so the crystal may be unstable against one.", "The hull is built from a list of measured and predicted phases of these elements, in the same method. Most of those were relaxed by a learned potential and then loosely by DFT, which in a few left the potential's cell as it was.", "In our tests the cohesive energies of 22 transition metals missed by 0.4 eV per atom on average, and a compound carries its elements' errors in proportion.", "A label such as O1 counts that element's sites, in the structure's order.", "The formation energy is relative to fcc Rh, trigonal Se and O₂ molecules.", "Our list of phases has no other structure of this formula, so none was compared.", "In our tests on compounds of Rh, Ir, Pd, Pt or Au with oxygen or a halogen, the gap in r²SCAN was typically 30 to 50% narrower than HSE06's, which may itself be too wide."], "structure": {"cell": {"a": 7.854, "c": 7.482}, "sites": [["Rh", "4f", "1/3", "2/3", 0.0632], ["Se", "6h", 0.3135, 0.0411, 0.25], ["O", "6h", 0.11, 0.5366, 0.25], ["O", "12i", 0.1823, 0.7701, 0.569]], "relaxed_in": "r²SCAN", "before_relaxation": {"source": "a calculated one from the Open Quantum Materials Database", "space_group": "P6_3/m", "cell": {"a": 7.778, "c": 7.52}, "sites": [["Rh", "4f", "1/3", "2/3", 0.0637], ["Se", "6h", 0.3075, 0.0405, 0.25], ["O", "6h", 0.1061, 0.5392, 0.25], ["O", "12i", 0.1864, 0.7801, 0.5673]]}}, "values": {"formation_energy_eV_per_atom": -0.784, "energy_above_hull_meV_per_atom": 13, "cohesive_energy_eV_per_atom": 3.93, "band_gap_eV": 1.89, "gap_is_direct": true, "least_direct_gap_eV": 1.89, "density_g_per_cm3": 4.88, "volume_Å3_per_atom": 14.27, "magnetic_order": "none", "dimensions_of_bonding": 3, "is_polar": false, "nearest_neighbours_Å": {"Se–O": 1.68, "Rh–O": 2.0}, "neighbours": {"Rh": "6 O (3 at 2.00 and 3 at 2.07 Å) [RhO₆ octahedron, angles 79 to 98°]", "Se": "3 O (2 at 1.68 and 1 at 1.80 Å) [SeO₃ trigonal pyramid]", "O1": "1 Se at 1.80 Å and 2 Rh at 2.07 Å", "O2": "1 Se at 1.68 Å and 1 Rh at 2.00 Å (Se–O–Rh 142°)"}, "shortest_distances_of_other_pairs_Å": {"Rh–Rh": 2.8}, "lowest_mixture_of_other_formulas": [{"formula": "SeO2", "space_group": "P4_2/mbc", "share_of_atoms": 0.571, "formation_energy_eV_per_atom": -0.705, "structure_is_from": "the Materials Project"}, {"formula": "RhO2", "space_group": "P4_2/mnm", "share_of_atoms": 0.393, "formation_energy_eV_per_atom": -0.956, "structure_is_from": "the Materials Project"}, {"formula": "RhSe2", "space_group": "Pnma", "share_of_atoms": 0.036, "formation_energy_eV_per_atom": -0.517, "structure_is_from": "the Materials Project"}], "energy_above_that_mixture_meV_per_atom": 13}, "notes_on_the_results": {"notes": ["Through its 6 O, Rh shares a face with 1 Rh, and corners with 6 Se. Through its 3 O, Se shares corners with 4 Rh.", "No moments survive from a start with parallel spins.", "The band gap is direct, at K. The valence bands are as high at a point near k = (0.22, 0.22, 0), to within 0.01 eV. Here k is in the reciprocal axes of the conventional cell."]}, "run_times": {"relaxation_and_ground_state": ["The learned potential PET-MAD, first guess at the structure, which DFT may not use (28 atoms): 12 s on 4 vCPUs (Intel Xeon).", "r²SCAN single point (28 atoms, 3×3×3 k-mesh, spin-polarised): 18 s on 4 vCPUs (AMD EPYC).", "r²SCAN single point (28 atoms, 5×5×5 k-mesh): 8 s on 16 vCPUs (AMD EPYC).", "r²SCAN relaxation (28 atoms, 3×3×3 k-mesh, 10 steps): 14 s on 16 vCPUs (AMD EPYC).", "r²SCAN single point with band energies, 2 runs (28 atoms, 3×3×3 k-mesh): 10 s (bands at 19 k-points) and 14 s (bands at 42 k-points) on 16 vCPUs (AMD EPYC).", "Together these used 14 vCPU-minutes."]}}